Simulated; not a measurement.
{"formula": "Sr2Ni12Ge7", "space_group": "P-6", "property": "plasma frequency and Fermi velocity", "method": {"name": "r²SCAN", "program": "The DFT code and BoltzTraP2 26.3.1", "known_error": "In our tests on 28 metals, its plasma frequencies missed the measured ones by 13% in the median and were mostly too high, most of all in the magnets Fe and FeSn, at 1.7 and 2.6 times the measured."}, "notes": ["BoltzTraP2 interpolated the bands from 612 irreducible k-points. The sums over the Fermi surface are at 300 K, without spin–orbit coupling. The plasma frequency is Drude's, unscreened. All electrons are taken to have one mean free path λ, which isn't calculated. Correlations that make electrons heavier are left out."], "structure": {"cell": {"a": 9.408, "c": 3.839}, "sites": [["Sr", "1a", 0, 0, 0], ["Sr", "1d", "1/3", "2/3", 0.5], ["Ni", "3j", 0.1201, 0.3807, 0], ["Ni", "3j", 0.3874, 0.1942, 0], ["Ni", "3k", 0.0301, 0.7463, 0.5], ["Ni", "3k", 0.5653, 0.1386, 0.5], ["Ge", "1e", "2/3", "1/3", 0], ["Ge", "3j", 0.0479, 0.5973, 0], ["Ge", "3k", 0.2711, 0.0268, 0.5]], "relaxed_in": "r²SCAN", "starting_structure": "a calculated one from the Alexandria database"}, "values": {"plasma_frequency_eV": 2.47, "rms_fermi_velocity_1e5_m_per_s": 2.21, "resistivity_times_mean_free_path_1e-16_ohm_m2": 19.6, "lowest_plasma_frequency_eV": 1.64, "highest_plasma_frequency_eV": 3.59, "resistivity_times_mean_free_path_along_best_axis_1e-16_ohm_m2": 10.3, "resistivity_times_mean_free_path_along_worst_axis_1e-16_ohm_m2": 35.5}, "ground_state": {"method": "r²SCAN", "program": "dft", "energy_above_hull_meV_per_atom": 69, "magnetic_order": "none"}, "notes_on_the_results": {"notes": ["The plasma frequency is 1.64 eV in the ab plane and 3.59 along c, with a root mean square of 2.47. On their own k-mesh, these sums have 0.67 states per eV and atom at the Fermi level.", "The resistivity times λ is 35.5 × 10⁻¹⁶ Ω m² in the ab plane and 10.3 along c, with a harmonic mean of 19.6."]}, "run_times": {"this_property": ["r²SCAN single point with band energies, 8 runs (21 atoms, 250 k-points): from 22 s (bands at 35 k-points) to 3.8 min (bands at 320 k-points) on 16 vCPUs (Intel Xeon), summing to 18 min.", "BoltzTraP2, band interpolation and Boltzmann transport, 4 runs (21 atoms): from 4 s (10 bands, 35 irreducible k-points) to 6 s (11 bands, 81 irreducible k-points) on 4 vCPUs (Intel Xeon), summing to 19 s.", "Together these used 4.9 vCPU-hours."]}}